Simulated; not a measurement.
{"fragment": "CHCHCHCHCH", "formula": "C5H5", "face": "NbSi₂(10-12)", "about": "Part of a network of reactions for the thermal atomic layer deposition of NbSi2 on itself. The slab was cut from the crystal at rev-vdW-DF2's lattice (a = 4.810, c = 6.607 Å), and is 7.6 Å thick, with its lowest 52% of atoms held and Si outermost. In rev-vdW-DF2 it had the lowest surface energy, by only 1 to 3%, of 24 endings of 6 low-index faces that aren't polar, each in its smallest cell, at chemical potentials midway between those of the film's equilibria with its two neighbouring solids. In rev-vdW-DF2's tests of this slab with Cl, CO and an adatom, a finer k-mesh than the energies' moved an energy of adsorption by up to 0.006 eV (0.5%), a wider cell (where the site was the same) by 0.01 eV (1.0%), and more held layers by 0.03 eV (2.5%), where the percentages are of those energies' mean size.", "method": "Plane-wave PAW DFT. rev-vdW-DF2 made the structures and vibrations, from starts that learned potentials proposed, and r²SCAN+rVV10, optB88-vdW and RPBE are single points on those structures. optB88-vdW is close kin to rev-vdW-DF2, so their agreement shows little, and RPBE has no dispersion, so it binds large fragments too weakly. A star marks what is adsorbed. Each fragment is alone in its cell on a clean face, where a film that grows is crowded and rough. Energies are electronic, with no zero-point energy unless they say so. The slab is Nb27Si60, with its lowest 45 atoms held, in a cell of 1.53 nm² by 22.5 Å, with a dipole correction. Its k-mesh is 2×2 shifted for structures and 3×3 shifted for energies, which are extrapolated from a Gaussian smearing of 0.2 eV. Each energy had a search for lower electronic states. rev-vdW-DF2's also tested for a magnet, and the other methods have spin only where it found one. Free molecules and solids were relaxed in rev-vdW-DF2 too, in cells and meshes of their own, and each method has one cutoff for them and the slab. Atoms count as bonded within 1.22 times the sum of their covalent radii plus 0.1 Å, and hollows of different stacking aren't told apart. Wavenumbers are with the slab held still, so by the reduced mass the stretch of a bond to one of its atoms is too low, by up to about half where that atom is much the lighter.", "search": "The learned potential PET-MAD relaxed 112 starts, which were made by docking it at random sites. It then tried 96 changes to the lowest. Another learned potential relaxed 144 more starts. DFT relaxed 5 of the proposed structures.", "known_errors": ["Against 9 binding energies of H, O and small molecules on Ru, Rh and Ir, derived from measurements, the mean absolute error was 0.33 eV (29% of the mean size) in rev-vdW-DF2, 0.49 (43%) in r²SCAN+rVV10, 0.33 (29%) in optB88-vdW and 0.29 (25%) in RPBE. In rev-vdW-DF2, all of them were too strong. RPBE's error is mostly that of NH₃ and two alkanes, which it binds too weakly or not at all. In rev-vdW-DF2, 7 differences between them of over 0.2 eV (0.61 on average) were 25% off, and 100% had the right sign. So rev-vdW-DF2 missed our pass mark (0.2 eV and 25%, with differences under 50% off and 85% right in sign). Trends between faces are barely tested. No measured case had a halogen, a precursor or a large ligand, or was on Mo or a compound.", "A random 75 early fragments were searched again, about three times as hard and from another seed. In rev-vdW-DF2 that found a state over 0.1 eV lower (3% of a mean formation energy) in 6 of them, by at most 0.8 eV. The larger ones among them had had about 50 to 65 starts on PET-MAD, where later ones have 112."], "first_starts_that_became_something_else_on_PET-MAD": {"cyclo[CH(CHCH)CHCH]*": 4, "cyclo[CH(CH)CHCHCH]*": 1, "(Cp)*": 1, "CHCHCHCCH* + H*": 1}, "formation_energy_eV": {"reaction": "5 CH4(g) → CHCHCHCHCH* + 7.5 H2(g)", "rev-vdW-DF2": 4.77, "r²SCAN+rVV10": 5.46, "optB88-vdW": 4.82, "RPBE": 6.61, "range": "1.84 eV, 34% of their mean size (0.69 eV without RPBE)", "signs": "agree"}, "in_rev-vdW-DF2": {"bonded": "C to 1 Nb and 1 Si (×2); C to 1 Nb (×3)", "bonds_to_the_slab_Å": {"C1–Si(s)": [1.86], "C1–Nb(s)": [2.38], "C3–Nb(s)": [2.62], "C5–Nb(s)": [2.57], "C7–Nb(s)": [2.39], "C9–Si(s)": [1.86], "C9–Nb(s)": [2.42]}, "own_bonds_Å": {"C1–C3": 1.42, "C3–C5": 1.45, "C5–C7": 1.41, "C7–C9": 1.42}, "bader_charge_e": -2.03, "bader_charges_e": {"C1": -0.92, "C3": -0.12, "C5": -0.17, "C7": -0.12, "C9": -0.92}, "work_function_eV": {"clean": 4.98, "with_it": 4.51}, "d_band_centre_of_the_bonded_atoms_when_clean_eV": 0.62, "largest_move_of_a_slab_atom_Å": 0.27, "wavenumbers_cm-1": "123 228 251 285 326 402 436 498 532 574 688 707 765 803 832 887 945 1088 1118 1173 1234 1264 1302 1403 1438 2861 2931 2985 3027 3031", "poses_and_their_eV_above_it_on_the_structures_mesh": [["C to 1 Nb and 1 Si; C to 1 Nb (×3); C to 2 Nb and 1 Si", 0.0], ["C to 1 Nb and 1 Si (×2); C to 1 Nb (×3)", 0.0], ["C to 1 Nb and 1 Si; C to 1 Nb (×2); C to 2 Nb; C to 2 Nb and 1 Si", 0.04], ["C to 1 Nb and 1 Si (×2); C to 1 Nb (×3)", 0.07]], "structure_Å": "C1 0.00 0.00 1.27; H2 0.64 -0.69 1.84; C3 0.23 1.38 1.50; H4 1.10 1.64 2.13; C5 -0.78 2.41 1.35; H6 -1.80 2.05 1.57; C7 -0.65 3.81 1.25; H8 -1.59 4.38 1.25; C9 0.56 4.49 0.92; H10 1.49 4.17 1.41; Nb(s) 1.29 0.40 -0.69; Si(s) -1.17 -0.82 0.08; Nb(s) -0.13 3.20 -1.01; Si(s) 0.81 5.87 -0.30"}, "run_times": ["a search for a fragment's poses with the learned potential PET-MAD (97 atoms): 661 s on 16 vCPUs (AMD EPYC).", "relaxations with a learned potential, and not DFT (97 atoms): 23 s on one shared H100.", "rev-vdW-DF2 relaxation of a slab, 6 runs (87 to 97 atoms): 33 to 322 s each on 16 vCPUs (AMD EPYC, Intel Xeon).", "rev-vdW-DF2 single point on a slab, with a search for lower electronic states, 4 runs (87 to 97 atoms): 16 to 692 s each on 16 vCPUs (AMD EPYC, Intel Xeon).", "r²SCAN+rVV10 single point on a slab, with a search for lower electronic states, 2 runs (87 to 97 atoms): 126 to 189 s each on 16 vCPUs (AMD EPYC, Intel Xeon).", "optB88-vdW single point on a slab, with a search for lower electronic states, 2 runs (87 to 97 atoms): 36 to 148 s each on 16 vCPUs (AMD EPYC, Intel Xeon).", "RPBE single point on a slab, with a search for lower electronic states, 2 runs (87 to 97 atoms): 31 to 44 s each on 16 vCPUs (AMD EPYC).", "rev-vdW-DF2 force constants of an adsorbate by finite differences in the DFT code, 2 runs (97 atoms): 645 to 730 s each on 16 vCPUs (AMD EPYC, Intel Xeon)."]}